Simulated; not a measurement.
{"formula": "ZnInAlO4", "space_group": "Cmcm", "property": "point defect", "of": {"defect": "Zn on In's site"}, "method": {"name": "r²SCAN supercell at one k-point, searched from several starting structures in PBEsol, corrected for its size, and set against HSE06's band edges", "program": "VASP 6.6.1, with our DFT code for the band edges and the permittivity, and pydefect 0.10.1 for the correction", "known_error": "This sort of defect wasn't checked systematically, but donors' levels deeper than 0.1 eV were 0.4 eV from measured ones on average, and anion vacancies' 0.6 eV, and localised holes were up to 0.8 eV too deep; formation energies were 0.5 eV off for Schottky and Frenkel pairs, nearly all in halides, and a like calculation of neutral oxygen vacancies was 0.8 eV off."}, "notes": ["Charges from +1 to −1 were calculated, in a supercell of 84 atoms whose images lie 9.7 Å apart. There, at one mean-value k-point, away from Γ, VASP relaxed nine defect structures with PBEsol, and then, with r²SCAN, the best at each charge that the defect held. A relaxation stops, often at its first step in the second functional, once it is predicted to gain under 4 meV more in the first or 8 meV in the second, and that gain is counted. One that runs out of steps may have up to 50 meV left. The size correction (after Kumagai and Oba) uses a static permittivity of 8.0 to 18.5 by axis.", "The remaining notes are on the crystal's structure and ground state.", "The gap of an oxide of Zn, Cd, In or tetravalent Sn in r²SCAN is often half the real one."], "caution": "Some of these results are doubtful; see the notes after them.", "structure": {"cell": {"a": 5.771, "b": 8.797, "c": 6.348}, "sites": [["Zn", "4c", 0, 0.3353, 0.25], ["In", "4a", 0, 0, 0], ["Al", "4c", 0, 0.6494, 0.25], ["O", "8f", 0, 0.2409, 0.5213], ["O", "8g", 0.2355, 0.5143, 0.25]], "relaxed_in": "r²SCAN", "starting_structure": "a calculated one from the Alexandria database"}, "values": {"host_band_gap_eV": 3.33, "stable_charges": [0, -1], "further_charges_may_be_stable": true, "transition_levels": [{"charges": "0/-1", "above_valence_band_eV": 1.15, "below_conduction_band_eV": 2.18, "kind": "hole localised at the defect"}], "formation_energy_with_fermi_level_at_valence_band_top_eV": {"0": 1.59, "-1": 2.74}, "formation_energy_with_fermi_level_in_mid_gap_eV": 1.07, "growth_for_these_energies": {"favours_the_defect": "most", "chemical_potentials_from_elements_at_0_K_eV": {"Zn": -2.17, "In": -2.98}, "in_equilibrium_with": ["the phases into which the crystal would decompose, in its place", "O₂ gas at 1000 K and 1 bar", "solid In₂O₃ from the Materials Project", "solid ZnO from the Materials Project"]}, "opposite_growth": {"chemical_potentials_from_elements_at_0_K_eV": {"Zn": -0.19, "In": 0.0}, "in_equilibrium_with": ["the phases into which the crystal would decompose, in its place", "elemental In", "solid In₂O₃ from the Materials Project", "solid ZnO from the Materials Project"], "adds_to_formation_energy_eV": 0.99}, "unpaired_electrons": {"0": 1, "-1": 0}, "capture_of_a_carrier": {"charge_before": 0, "captures": "electron", "zero_phonon_line_eV": 2.18, "relaxation_energy_eV": 1.15, "mean_phonon_energy_meV": 56, "huang_rhys_factor": 20.6, "classical_barrier_to_nonradiative_capture_eV": 0.23, "emission_peak_if_radiative_eV": 1.03, "emission_width_at_300_K_eV": 0.67}}, "ground_state": {"method": "r²SCAN", "program": "our DFT code", "energy_above_hull_meV_per_atom": 92, "magnetic_order": "none"}, "notes_on_the_results": {"notes": ["Aligned by the mean electrostatic potential, HSE06's valence-band top lies 0.87 eV below r²SCAN's, and its conduction-band bottom 0.22 eV above r²SCAN's, whose gap is 2.24 eV with the supercell's settings. Unless it is said below, a deep level stays put while those edges move, so its depth changes by that edge's shift.", "At the level (0/−1) the hole is localised on a single O (one with 1 Al and 2 Zn neighbours). Its energy is taken from the orbital that it empties, in the distorted cell with that orbital filled, since r²SCAN would spread it out, and moves with the valence-band top from r²SCAN to HSE06. It isn't known whether the defect can turn positive, since no starting structure put a second hole into the first one's distortion.", "At a charge of −1, it has 6 O at 2.06 to 2.21 Å, where In had 6 O at 2.12 to 2.21 Å. At a charge of 0 the defect has the localised hole. 69% of its orbital is on one O, with 21% in all on two more O nearby. The first O's bond to Al, of 1.73 Å, lengthens by 0.08 Å, and its 2 bonds to Zn, of 1.90 to 2.06 Å, lengthen by between 0.05 and 0.23 Å. Farther out, two O at 2.93 Å move most, by 0.23 Å inwards.", "These energies put the crystal 92 meV per atom above its competing phases of other formulas, so it is taken as level with them, which narrows the chemical potentials' range or fixes them.", "At a charge of 0 the defect can capture an electron from the conduction-band bottom, which frees 2.18 eV. The atoms then move, by 2.8 amu^½ Å in mass-weighted distance, and give 1.15 eV to phonons, so the emission peaks at 1.03 eV. Of that relaxation, 0.37 eV is the correction for the cell's size, mostly for the ions' polarisation beyond it. The motion and its forces are only those within the cell. By the forces that set off that motion, the phonons' mean energy is 56 meV, and so the Huang–Rhys factor is 21. That makes the band 0.60 eV wide at half its height in the cold, and 0.67 eV at 300 K. The two states' parabolas cross 0.23 eV up, which is the classical barrier to capture without light. Any error in HSE06's gap passes into these energies. Stiff modes rule the phonons' mean energy, so the Huang–Rhys factor is a lower bound. In our tests in GaN, this method's emission peaks were 0.15 to 0.9 eV too low.", "By this method a hole also traps itself in the perfect crystal, by 0.55 eV, so no more than the rest of its depth binds it to the defect.", "O₂ is taken as no richer than at 1000 K and 1 bar, and all else is at 0 K. With the Fermi level less than 0.59 eV below the conduction-band bottom its energy is below zero, so it would form until it had pushed the Fermi level back. No growth is in equilibrium with so unstable a crystal. Its own atoms' chemical potentials are on average 0.09 eV higher than those that are used, and one element's may be many times that, which would shift the formation energies, but not the levels.", "Only the nearest neighbours are listed, so longer bonds may be left out. HSE06 often makes so wide a gap too narrow, by a few tenths of an eV or, in the widest, by over 2 eV, so levels may lie further from one edge or both than is given, and one just inside the true gap may be missed. The edges' error also passes into the formation energies of charged states, and of those with a shallow or localised carrier."]}, "run_times": {"this_property": ["Our DFT code, r²SCAN single point (14 atoms, 60 k-points): 17 s on 4 vCPUs (Intel Xeon).", "Our DFT code, HSE06 single point (14 atoms, 64 k-points): 25 s on 16 vCPUs (AMD EPYC).", "Our DFT code, r²SCAN single point with band energies (14 atoms, 180 k-points, bands at 4 k-points): 10 s on 4 vCPUs (Intel Xeon 6975P-C).", "Our DFT code, r²SCAN DFPT Γ-point phonons, permittivity and Born charges with their ground state (14 atoms, 90 k-points, further k-points of its own for the field's response): 3.3 min on 4 vCPUs (Intel Xeon Platinum 8375C).", "pydefect, finite-size charge corrections, 17 runs: 2 to 4 s each on 4 vCPUs, summing to 42 s.", "Its runs, timed or not, include those on the perfect crystal, and any on an element, but not those behind its hull of competing phases."]}}